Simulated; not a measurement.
{"formula": "BaCr6S8", "space_group": "R-3", "property": "magnetic ordering temperature, exchange couplings and magnons", "method": {"name": "r²SCAN linear response, with a classical Monte Carlo", "program": "The DFT code and UppASD 6.0.2"}, "notes": ["These values belong to the calculated collinear order, which may well not be the real one, and another order would have others.", "The spins are turned slightly, with all the electrons free to relax, and the energy is mapped on E = −Σ J e·e over pairs of unit vectors, so a positive J favours parallel spins.", "The model leaves out anisotropy, which can hold a collinear order against a small gain.", "The Curie–Weiss temperature is much rougher than an ordering temperature, and can have the wrong sign where couplings compete.", "A coupling's neighbours are the number of such pairs that an atom of its first site has, on average.", "With the same couplings, quantum spins S would have mean-field and Curie–Weiss temperatures (S + 1)/S times as large as these classical ones.", "The remaining notes are on the crystal's structure and ground state.", "r²SCAN can choose the wrong magnetic order, or give one to a crystal that really has none.", "r²SCAN puts the magnetic metals Cr, Fe and Co too low in energy beside many of their compounds, so this crystal's energy above the hull may be too high."], "caution": "Some of these results are doubtful; see the notes after them.", "structure": {"cell": {"a": 9.369, "c": 11.581}, "sites": [["Ba", "3a", 0, 0, 0], ["Cr", "18f", 0.0158, 0.1919, 0.3963], ["S", "6c", 0, 0, 0.2623], ["S", "18f", 0.0278, 0.3073, 0.584]], "relaxed_in": "r²SCAN", "starting_structure": "a calculated one from the Alexandria database"}, "values": {"neel_temperature_K": null, "mean_field_temperature_K": null, "curie_weiss_temperature_K": -394, "model_keeps_the_order": false, "magnon_bandwidth_meV": null, "mean_spins_with_what_they_induce_μB": {"Cr": 3.08}, "chief_couplings": [{"pair": "Cr–Cr", "distance_Å": 2.96, "neighbours": 1.33, "spins": "opposed", "J_meV": -41.0}, {"pair": "Cr–Cr", "distance_Å": 2.96, "neighbours": 0.667, "spins": "parallel", "J_meV": 1.6}, {"pair": "Cr–Cr", "distance_Å": 2.99, "neighbours": 2, "spins": "67% opposed", "J_meV": {"from": -41.0, "to": -24.7}}, {"pair": "Cr–Cr", "distance_Å": 3.11, "neighbours": 0.333, "spins": "opposed", "J_meV": -44.4}, {"pair": "Cr–Cr", "distance_Å": 3.11, "neighbours": 0.333, "spins": "opposed", "J_meV": -27.5}, {"pair": "Cr–Cr", "distance_Å": 3.11, "neighbours": 0.333, "spins": "opposed", "J_meV": -11.1}, {"pair": "Cr–Cr", "distance_Å": 4.21, "neighbours": 0.333, "spins": "parallel", "J_meV": 22.5}, {"pair": "Cr–Cr", "distance_Å": 4.21, "neighbours": 0.333, "spins": "parallel", "J_meV": 4.4}, {"pair": "Cr–Cr", "distance_Å": 4.21, "neighbours": 0.333, "spins": "parallel", "J_meV": -4.4}, {"pair": "Cr–Cr", "distance_Å": 4.35, "neighbours": 0.667, "spins": "opposed", "J_meV": 11.2}, {"pair": "Cr–Cr", "distance_Å": 4.35, "neighbours": 1.33, "spins": "parallel", "J_meV": 5.4}, {"pair": "Cr–Cr", "distance_Å": 4.56, "neighbours": 1.33, "spins": "half opposed", "J_meV": 7.6}, {"pair": "Cr–Cr", "distance_Å": 4.56, "neighbours": 0.667, "spins": "parallel", "J_meV": 2.7}]}, "ground_state": {"method": "r²SCAN", "program": "dft", "energy_above_hull_meV_per_atom": 16, "magnetic_order": "antiferromagnetic"}, "notes_on_the_results": {"notes": ["In this calculation it has a gap of only 0.07 eV. That is judged on a k-mesh, between whose points so narrow a gap may close.", "All of one atom's couplings add up to: Cr +110 meV. In such a sum each counts as positive where it favours this order. The model fades them out between 7 and 14 Å, and each sum is of the faded ones, though the chief couplings are given whole. Pairs that the crystal's symmetry relates have different couplings in this order, which no Heisenberg model on a rigid lattice would give. One cause may be that the order strains the cell, so that the pairs' lengths differ from those listed by up to 0.09 Å. The couplings are therefore averaged, and then add up to: Cr +72.2 meV. In the model, parallel spins lie 87 meV per spin above this order, with the structure held.", "Cooled in UppASD, the model ends in a spiral or canted state, 12 meV per spin below this order. That gain is 25.6% of the cooled state's energy. In that state the Cr–Cr pairs at 2.96 Å that are parallel in this order have a mean cosine of −0.51, and the Cr–Cr pairs at 2.99 Å that are parallel in this order have a mean cosine of −0.51. That is for the averaged couplings. With those that were calculated, a small turn lowers this order's energy markedly, so a canted state or another order may lie lower.", "In a classical Monte Carlo (UppASD) the cooled state orders at 105 K, against 377 K in mean field. Since that state isn't the collinear order that was calculated, neither of its temperatures is given as a value. Couplings from small turns may not hold so far from the calculated order, so they suggest only that turning some spins would lower it.", "The response is on a k-mesh of 210 points, with a smearing of 0.1 eV. The DFT code warned that this smearing is too wide for a gap on that mesh, so the couplings may be far from those at 0 K.", "For Cr, Mn, Fe and Ni, r²SCAN's couplings are usually too strong (judging by Alaei et al., arXiv:2504.15764). Classical spins order too low, which partly hides that in the temperature.", "The remaining notes are on the crystal's structure and ground state.", "In its magnetic order, a distortion strains the crystal by up to 0.8% and shifts atoms by up to 0.06 Å, which is averaged out in the structure that is given.", "Calculated moments can open a gap as narrow as this crystal's in one that is really a metal, as r²SCAN's do in TaSe₂, though a real gap may also be wider."]}, "run_times": {"this_property": ["r²SCAN single point (30 atoms, 3×3×3 k-mesh, spin-polarised, light settings): 9 s on 16 vCPUs (AMD EPYC).", "r²SCAN single point with exchange couplings (30 atoms, 210 k-points, spin-polarised): 20 min on 60 vCPUs (Intel Xeon).", "UppASD, classical Heisenberg Monte Carlo temperature scan with the model's ground state (12 spins and 1,384 couplings per cell, supercells of some thousands of spins): 3.9 min on 2 vCPUs (AMD EPYC).", "Together these used 20 vCPU-hours."]}}